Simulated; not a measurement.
{"formula": "ZnIn2Se2S2", "space_group": "P1", "property": "point defect", "of": {"defect": "Li on Zn's site"}, "method": {"name": "HSE06 supercell at one k-point, with the atoms held where r²SCAN+rVV10 left them after a search in PBEsol, and corrected for its size", "program": "VASP 6.6.1, with our DFT code for the band gap and the permittivities, and pydefect 0.10.1 for the correction", "known_error": "Only two deep acceptors' levels were checked, which were 0.06 and 0.13 eV deeper than measured; it binds localised holes less deeply than our study in r²SCAN, by up to 2 eV in the widest gaps."}, "notes": ["Charges from +1 to −1 were calculated, in a supercell of 49 atoms whose images lie 10.5 Å apart. There, at one mean-value k-point, away from Γ, VASP relaxed ten defect structures with PBEsol, and then, with r²SCAN+rVV10, the best at each charge that the defect held. A relaxation stops, often at its first step in the second functional, once it is predicted to gain under 4 meV more in the first or 8 meV in the second, and that gain is counted. One that runs out of steps may have up to 50 meV left. The size correction (after Kumagai and Oba) uses a static permittivity of 9.3 to 10.2 by axis.", "Only the nearest neighbours are listed, so longer bonds may be left out.", "The remaining notes are on the crystal's structure and ground state.", "The gap in r²SCAN+rVV10 is typically 20 to 30% too narrow, by our tests."], "caution": "Some of these results are doubtful; see the notes after them.", "values": {"host_band_gap_eV": 2.18, "stable_charges": [0, -1], "further_charges_may_be_stable": true, "transition_levels": [{"charges": "0/-1", "above_valence_band_eV": null, "below_conduction_band_eV": null}]}, "structure": {"cell": {"a": 5.554, "b": 5.603, "c": 6.878, "alpha": 113.34, "beta": 113.83, "gamma": 89.97}, "sites": [["Zn", "1a", 0, 0, 0], ["In", "1a", 0.5019, 0.4864, 0.0034], ["In", "1a", 0.7421, 0.2404, 0.5018], ["Se", "1a", 0.1322, 0.6447, 0.7328], ["Se", "1a", 0.9236, 0.8591, 0.2698], ["S", "1a", 0.3499, 0.3689, 0.2528], ["S", "1a", 0.6189, 0.0925, 0.7507]], "relaxed_in": "r²SCAN+rVV10", "starting_structure": "a calculated one from the Open Quantum Materials Database"}, "ground_state": {"method": "r²SCAN+rVV10", "program": "our DFT code", "energy_above_hull_meV_per_atom": 18, "magnetic_order": "none"}, "notes_on_the_results": {"notes": ["VASP then ran HSE06 on three of the defect's structures and on the perfect cell, with the atoms held. Those are the states that were stable in r²SCAN or might become so, and the hybrid hasn't tested any other charge. The valence-band top is the perfect cell's highest level, moved by r²SCAN's step from its k-point to the true top, and the gap of 2.2 eV is HSE06's by our DFT code.", "As the Fermi level rises through the gap, the defect's charge goes from 0 to −1. (0/−1) isn't settled: at a charge of 0, the study in r²SCAN, with self-interaction taken out, traps its hole, and the hybrid binds it less than that study does, and by under 0.6 eV if at all, on a structure from that study. It isn't known whether the defect can turn positive.", "Counting from the valence-band top, the study from r²SCAN+rVV10's energies, in the same gap, has (0/−1) at 0.41 eV. That study's energy at a charge of 0 isn't plain r²SCAN's, whose self-interaction tends to spread a carrier. The trapped hole's energy is taken from its orbital, as calculated in the same structure without that carrier.", "At a charge of −1, it has 2 S at 2.40 Å and 2 Se at 2.54 Å, where Zn had 2 S at 2.34 Å and 2 Se at 2.46 Å.", "With self-interaction taken out, the study in r²SCAN traps a hole 0.41 eV from the valence-band top, at a charge of 0. Methods can differ by half an eV or more on such a carrier, even on one structure.", "These further numbers aren't settled. A state at a charge of 0 isn't counted, since a carrier is bound less than in r²SCAN with its self-interaction taken out. If it is counted, then by HSE06's own states, at 0 and −1, (0/−1) lies 0.19 eV above the valence-band top.", "No starting structure put a second hole into the first one's distortion, so a state with two may lie lower than any here, which would deepen its level or add one."]}, "run_times": {"this_property": ["Our DFT code, r²SCAN single point (7 atoms, 4×4×4 k-mesh): 13 s on 4 vCPUs (AMD EPYC).", "Our DFT code, r²SCAN single point (7 atoms, 294 k-points): 16 s on 16 vCPUs (AMD EPYC).", "Our DFT code, r²SCAN single point with band energies (7 atoms, 4×4×4 k-mesh, bands at 202 k-points): 14 s on 16 vCPUs (AMD EPYC).", "Our DFT code, r²SCAN single point with band energies (7 atoms, 4×4×4 k-mesh, bands at 7 k-points): 12 s on 4 vCPUs (AMD EPYC).", "Our DFT code, HSE06 single point (7 atoms, 4×4×4 k-mesh): 50 s on 16 vCPUs (AMD EPYC).", "Our DFT code, r²SCAN single point with band energies (7 atoms, 150 k-points, bands at 4 k-points): 27 s on 4 vCPUs (Intel Xeon).", "Our DFT code, r²SCAN DFPT Γ-point phonons, permittivity and Born charges with their ground state (7 atoms, 96 k-points, 294-point k-mesh for the density and further k-points of its own for the field's response): 85 s on 16 vCPUs (AMD EPYC).", "pydefect, finite-size charge corrections, 16 runs: 2 to 4 s each on 4 vCPUs, summing to 37 s.", "Its runs, timed or not, include those on the perfect crystal, and the semilocal search for the defect's structures."]}}